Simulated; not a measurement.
{"material": "amorphous Nb₀.₇Ta₀.₃O₂.₁₄N₀.₂₄ on 4H-SiC", "family": "amorphous insulators on GaN and silicon carbide", "design": {"channel": "4H-SiC", "host": "Nb", "guest": "Ta", "share": 0.3, "nitrogen": 0.1}, "what": "one periodic stack of amorphous Nb₀.₇Ta₀.₃O₂.₁₄N₀.₂₄ and 4H-SiC(0001), with two interfaces", "formula": "Nb19Ta8C120H24N7O69Si120", "method": "Quenched from the melt with the learned potential PET-MAD, and partly relaxed in r²SCAN with the channel's inner planes held. The barriers use this stack's line-up, HSE06 edges for the channel, and dielectric-dependent PBE0 edges for the vibrating glass. The channel is two mirrored halves, whose backs are capped with hydrogen and face each other across a gap.", "check_against_measurements": {"summary": "Barriers for holes were compared with 18 photoemission values from three groups, mostly of simple oxides on GaN. A change of insulator within one group's values was 0.63 eV off, against 1.03 eV for predicting no change, but among the metal oxides alone it was hardly better than predicting no change. Barriers for electrons failed the same check (1.6 eV off, no better than no change), and oxynitrides, the interface's own dipole and the other properties are unchecked.", "properties": {"barrier for holes": {"bar": "missed, with an error in a change of 0.63 eV, where 0.5 was allowed and predicting no change gives 1.03", "least_change_taken_as_resolved": "0.65 eV"}}, "failed": {"barrier for electrons": "an error in a change of 1.63 eV, against a bar of 0.50 and 1.60 for predicting no change"}}, "known_limit": "Against 12 measured cases on GaN and SiC, ten of this method's conduction edges were within about 0.8 eV, as often high as low. MgO's was about 3 eV too low, and that of an oxide of Al and Ti 1.5 eV too high. So a change in the barrier for electrons between insulators was no better than predicting none.", "caveats": ["By our own rule, a cell is partly crystallised if its cations' strongest Bragg peak is over half a perfect crystal's. Glassy ones have 0.15 to 0.4 of it, and some lie between.", "The hybrid's gaps of these glasses can miss those of real films by about 2 eV either way. Silica's is 9.9 eV against a measured 8.9 (Afanas'ev and Stesmans, 2000), and MgO's barriers on GaN are 2.3 eV for holes and 0.1 for electrons, against a measured 1.2 and 2.8 (Supardan and colleagues, 2019)."], "quench_ps": 13.8, "partly_crystallised": false, "strongest_bragg_peak_of_the_cations": 0.246, "barriers_ev": {"electrons": -0.07, "holes": 1.382}, "r2scan_gap_at_one_k_point_ev": 2.065, "largest_force_left_ev_angstrom": 0.52, "structure_from_learned_potential": {"lattice_angstrom": [[9.228, 5.328, 0.0], [-9.228, 5.328, 0.0], [0.0, 0.0, 46.851]], "sites_fractional": [["Si", 0.9995, 0.5015, 0.5843], ["Si", 0.1695, 0.835, 0.5843], ["Si", 0.0, 0.0005, 0.5832], ["Si", 0.161, 0.3341, 0.5861], ["Si", 0.3309, 0.6695, 0.5868], ["Si", 0.3282, 0.1645, 0.5856], ["Si", 0.4996, 0.5027, 0.5857], ["Si", 0.6705, 0.8388, 0.5857], ["Si", 0.5033, 0.0086, 0.5865], ["Si", 0.6679, 0.3365, 0.5826], ["Si", 0.8327, 0.667, 0.585], ["Si", 0.8335, 0.1652, 0.584], ["C", 0.1668, 0.6682, 0.5714], ["C", 0.3348, 0.0024, 0.5717], ["C", 0.166, 0.1696, 0.5718], ["C", 0.3317, 0.5019, 0.5734], ["C", 0.5004, 0.8372, 0.5738], ["C", 0.4963, 0.3332, 0.5721], ["C", 0.6658, 0.6693, 0.572], ["C", 0.8344, 0.0007, 0.5704], ["C", 0.6682, 0.1689, 0.5711], ["C", 0.8345, 0.5028, 0.5706], ["C", 0.0015, 0.8337, 0.5716], ["C", 0.9979, 0.3343, 0.571], ["Si", 0.1668, 0.6669, 0.5312], ["Si", 0.3339, 0.0005, 0.5313], ["Si", 0.1667, 0.1677, 0.5313], ["Si", 0.333, 0.5005, 0.5321], ["Si", 0.4998, 0.834, 0.5322], ["Si", 0.4987, 0.3331, 0.5314], ["Si", 0.6663, 0.6672, 0.5315], ["Si", 0.8334, 0.9999, 0.5307], ["Si", 0.6668, 0.1667, 0.531], ["Si", 0.8338, 0.5006, 0.5308], ["Si", 0.0001, 0.833, 0.5311], ["Si", 0.9996, 0.3334, 0.5311], ["C", 0.1667, 0.5, 0.5179], ["C", 0.3333, 0.8333, 0.5179], ["C", 0.1667, 1.0, 0.5179], ["C", 0.3333, 0.3333, 0.5179], ["C", 0.5, 0.6667, 0.5179], ["C", 0.5, 0.1667, 0.5179], ["C", 0.6667, 0.5, 0.5179], ["C", 0.8333, 0.8333, 0.5179], ["C", 0.6667, 1.0, 0.5179], ["C", 0.8333, 0.3333, 0.5179], ["C", 0.0, 0.6667, 0.5179], ["C", 0.0, 0.1667, 0.5179], ["Si", 0.1667, 0.5, 0.4774], ["Si", 0.3333, 0.8333, 0.4774], ["Si", 0.1667, 1.0, 0.4774], ["Si", 0.3333, 0.3333, 0.4774], ["Si", 0.5, 0.6667, 0.4774], ["Si", 0.5, 0.1667, 0.4774], ["Si", 0.6667, 0.5, 0.4774], ["Si", 0.8333, 0.8333, 0.4774], ["Si", 0.6667, 1.0, 0.4774], ["Si", 0.8333, 0.3333, 0.4774], ["Si", 0.0, 0.6667, 0.4774], ["Si", 0.0, 0.1667, 0.4774], ["C", 0.1667, 0.6667, 0.464], ["C", 0.3333, 0.0, 0.464], ["C", 0.1667, 0.1667, 0.464], ["C", 0.3333, 0.5, 0.464], ["C", 0.5, 0.8333, 0.464], ["C", 0.5, 0.3333, 0.464], ["C", 0.6667, 0.6667, 0.464], ["C", 0.8333, 0.0, 0.464], ["C", 0.6667, 0.1667, 0.464], ["C", 0.8333, 0.5, 0.464], ["C", 0.0, 0.8333, 0.464], ["C", 0.0, 0.3333, 0.464], ["Si", 0.1667, 0.6667, 0.4237], ["Si", 0.3333, 0.0, 0.4237], ["Si", 0.1667, 0.1667, 0.4237], ["Si", 0.3333, 0.5, 0.4237], ["Si", 0.5, 0.8333, 0.4237], ["Si", 0.5, 0.3333, 0.4237], ["Si", 0.6667, 0.6667, 0.4237], ["Si", 0.8333, 0.0, 0.4237], ["Si", 0.6667, 0.1667, 0.4237], ["Si", 0.8333, 0.5, 0.4237], ["Si", 0.0, 0.8333, 0.4237], ["Si", 0.0, 0.3333, 0.4237], ["C", 1.0, 0.5, 0.4104], ["C", 0.1667, 0.8333, 0.4104], ["C", 0.0, 0.0, 0.4104], ["C", 0.1667, 0.3333, 0.4104], ["C", 0.3333, 0.6667, 0.4104], ["C", 0.3333, 0.1667, 0.4104], ["C", 0.5, 0.5, 0.4104], ["C", 0.6667, 0.8333, 0.4104], ["C", 0.5, 1.0, 0.4104], ["C", 0.6667, 0.3333, 0.4104], ["C", 0.8333, 0.6667, 0.4104], ["C", 0.8333, 0.1667, 0.4104], ["Si", 1.0, 0.5, 0.37], ["Si", 0.1667, 0.8333, 0.37], ["Si", 0.0, 0.0, 0.37], ["Si", 0.1667, 0.3333, 0.37], ["Si", 0.3333, 0.6667, 0.37], ["Si", 0.3333, 0.1667, 0.37], ["Si", 0.5, 0.5, 0.37], ["Si", 0.6667, 0.8333, 0.37], ["Si", 0.5, 1.0, 0.37], ["Si", 0.6667, 0.3333, 0.37], ["Si", 0.8333, 0.6667, 0.37], ["Si", 0.8333, 0.1667, 0.37], ["C", 0.1667, 0.6667, 0.3565], ["C", 0.3333, 0.0, 0.3565], ["C", 0.1667, 0.1667, 0.3565], ["C", 0.3333, 0.5, 0.3565], ["C", 0.5, 0.8333, 0.3565], ["C", 0.5, 0.3333, 0.3565], ["C", 0.6667, 0.6667, 0.3565], ["C", 0.8333, 0.0, 0.3565], ["C", 0.6667, 0.1667, 0.3565], ["C", 0.8333, 0.5, 0.3565], ["C", 0.0, 0.8333, 0.3565], ["C", 0.0, 0.3333, 0.3565], ["H", 0.1667, 0.6667, 0.3337], ["H", 0.3333, 0.0, 0.3337], ["H", 0.1667, 0.1667, 0.3337], ["H", 0.3333, 0.5, 0.3337], ["H", 0.5, 0.8333, 0.3337], ["H", 0.5, 0.3333, 0.3337], ["H", 0.6667, 0.6667, 0.3337], ["H", 0.8333, 0.0, 0.3337], ["H", 0.6667, 0.1667, 0.3337], ["H", 0.8333, 0.5, 0.3337], ["H", 0.0, 0.8333, 0.3337], ["H", 0.0, 0.3333, 0.3337], ["Si", 0.0002, 0.5018, 0.9993], ["Si", 0.168, 0.8361, 0.0003], ["Si", 0.9996, 0.9997, 0.0009], ["Si", 0.1611, 0.3317, 0.9973], ["Si", 0.3366, 0.6707, 0.9988], ["Si", 0.3325, 0.1673, 0.0004], ["Si", 0.5013, 0.5035, 0.9992], ["Si", 0.6696, 0.8367, 0.0001], ["Si", 0.5017, 0.007, 0.9986], ["Si", 0.6658, 0.3372, 0.0015], ["Si", 0.836, 0.667, 0.9986], ["Si", 0.8345, 0.1691, 0.001], ["C", 0.1686, 0.6687, 0.0125], ["C", 0.3343, 0.0018, 0.0135], ["C", 0.1662, 0.1681, 0.013], ["C", 0.3313, 0.4999, 0.0118], ["C", 0.5014, 0.8386, 0.0126], ["C", 0.4978, 0.3357, 0.0135], ["C", 0.6693, 0.6678, 0.0129], ["C", 0.8351, 0.0022, 0.014], ["C", 0.6674, 0.1698, 0.0134], ["C", 0.8343, 0.5018, 0.0134], ["C", 0.0001, 0.8337, 0.0135], ["C", 0.0005, 0.3364, 0.0132], ["Si", 0.1673, 0.6669, 0.0533], ["Si", 0.3336, 0.0001, 0.0537], ["Si", 0.1666, 0.1673, 0.0534], ["Si", 0.3326, 0.4997, 0.0528], ["Si", 0.5, 0.8344, 0.0532], ["Si", 0.4993, 0.3341, 0.0538], ["Si", 0.6673, 0.6666, 0.0533], ["Si", 0.8336, 0.0001, 0.0539], ["Si", 0.6667, 0.1668, 0.0537], ["Si", 0.8336, 0.5005, 0.0536], ["Si", 0.9996, 0.8332, 0.0537], ["Si", 0.0005, 0.3342, 0.0534], ["C", 0.1667, 0.5, 0.0671], ["C", 0.3333, 0.8333, 0.0671], ["C", 0.1667, 1.0, 0.0671], ["C", 0.3333, 0.3333, 0.0671], ["C", 0.5, 0.6667, 0.0671], ["C", 0.5, 0.1667, 0.0671], ["C", 0.6667, 0.5, 0.0671], ["C", 0.8333, 0.8333, 0.0671], ["C", 0.6667, 1.0, 0.0671], ["C", 0.8333, 0.3333, 0.0671], ["C", 0.0, 0.6667, 0.0671], ["C", 0.0, 0.1667, 0.0671], ["Si", 0.1667, 0.5, 0.1075], ["Si", 0.3333, 0.8333, 0.1075], ["Si", 0.1667, 1.0, 0.1075], ["Si", 0.3333, 0.3333, 0.1075], ["Si", 0.5, 0.6667, 0.1075], ["Si", 0.5, 0.1667, 0.1075], ["Si", 0.6667, 0.5, 0.1075], ["Si", 0.8333, 0.8333, 0.1075], ["Si", 0.6667, 1.0, 0.1075], ["Si", 0.8333, 0.3333, 0.1075], ["Si", 0.0, 0.6667, 0.1075], ["Si", 0.0, 0.1667, 0.1075], ["C", 0.1667, 0.6667, 0.1209], ["C", 0.3333, 0.0, 0.1209], ["C", 0.1667, 0.1667, 0.1209], ["C", 0.3333, 0.5, 0.1209], ["C", 0.5, 0.8333, 0.1209], ["C", 0.5, 0.3333, 0.1209], ["C", 0.6667, 0.6667, 0.1209], ["C", 0.8333, 0.0, 0.1209], ["C", 0.6667, 0.1667, 0.1209], ["C", 0.8333, 0.5, 0.1209], ["C", 0.0, 0.8333, 0.1209], ["C", 0.0, 0.3333, 0.1209], ["Si", 0.1667, 0.6667, 0.1612], ["Si", 0.3333, 0.0, 0.1612], ["Si", 0.1667, 0.1667, 0.1612], ["Si", 0.3333, 0.5, 0.1612], ["Si", 0.5, 0.8333, 0.1612], ["Si", 0.5, 0.3333, 0.1612], ["Si", 0.6667, 0.6667, 0.1612], ["Si", 0.8333, 0.0, 0.1612], ["Si", 0.6667, 0.1667, 0.1612], ["Si", 0.8333, 0.5, 0.1612], ["Si", 0.0, 0.8333, 0.1612], ["Si", 0.0, 0.3333, 0.1612], ["C", 1.0, 0.5, 0.1745], ["C", 0.1667, 0.8333, 0.1745], ["C", 0.0, 0.0, 0.1745], ["C", 0.1667, 0.3333, 0.1745], ["C", 0.3333, 0.6667, 0.1745], ["C", 0.3333, 0.1667, 0.1745], ["C", 0.5, 0.5, 0.1745], ["C", 0.6667, 0.8333, 0.1745], ["C", 0.5, 1.0, 0.1745], ["C", 0.6667, 0.3333, 0.1745], ["C", 0.8333, 0.6667, 0.1745], ["C", 0.8333, 0.1667, 0.1745], ["Si", 1.0, 0.5, 0.215], ["Si", 0.1667, 0.8333, 0.215], ["Si", 0.0, 0.0, 0.215], ["Si", 0.1667, 0.3333, 0.215], ["Si", 0.3333, 0.6667, 0.215], ["Si", 0.3333, 0.1667, 0.215], ["Si", 0.5, 0.5, 0.215], ["Si", 0.6667, 0.8333, 0.215], ["Si", 0.5, 1.0, 0.215], ["Si", 0.6667, 0.3333, 0.215], ["Si", 0.8333, 0.6667, 0.215], ["Si", 0.8333, 0.1667, 0.215], ["C", 0.1667, 0.6667, 0.2284], ["C", 0.3333, 0.0, 0.2284], ["C", 0.1667, 0.1667, 0.2284], ["C", 0.3333, 0.5, 0.2284], ["C", 0.5, 0.8333, 0.2284], ["C", 0.5, 0.3333, 0.2284], ["C", 0.6667, 0.6667, 0.2284], ["C", 0.8333, 0.0, 0.2284], ["C", 0.6667, 0.1667, 0.2284], ["C", 0.8333, 0.5, 0.2284], ["C", 0.0, 0.8333, 0.2284], ["C", 0.0, 0.3333, 0.2284], ["H", 0.1667, 0.6667, 0.2513], ["H", 0.3333, 0.0, 0.2513], ["H", 0.1667, 0.1667, 0.2513], ["H", 0.3333, 0.5, 0.2513], ["H", 0.5, 0.8333, 0.2513], ["H", 0.5, 0.3333, 0.2513], ["H", 0.6667, 0.6667, 0.2513], ["H", 0.8333, 0.0, 0.2513], ["H", 0.6667, 0.1667, 0.2513], ["H", 0.8333, 0.5, 0.2513], ["H", 0.0, 0.8333, 0.2513], ["H", 0.0, 0.3333, 0.2513], ["O", 0.5419, 0.2999, 0.6639], ["O", 0.1616, 0.8414, 0.9653], ["Ta", 0.5203, 0.6859, 0.9446], ["O", 0.1412, 0.1371, 0.9199], ["Nb", 0.3199, 0.5056, 0.7505], ["Nb", 0.6129, 0.186, 0.6521], ["N", 0.6667, 0.8305, 0.9641], ["Nb", 0.9113, 0.6256, 0.7519], ["O", 0.3863, 0.0898, 0.8589], ["O", 0.5806, 0.0186, 0.8845], ["O", 0.3406, 0.0485, 0.9147], ["Nb", 0.5217, 0.2381, 0.8254], ["O", 0.4677, 0.3452, 0.8548], ["O", 0.8405, 0.1601, 0.9662], ["O", 0.4712, 0.3161, 0.9137], ["O", 0.8354, 0.1522, 0.619], ["O", 0.6176, 0.2331, 0.7302], ["O", 0.9256, 0.7159, 0.7902], ["O", 0.3109, 0.7707, 0.6807], ["N", 0.8135, 0.6443, 0.621], ["Ta", 0.8991, 0.7678, 0.6853], ["O", 0.5063, 0.5195, 0.9639], ["O", 0.3118, 0.0379, 0.677], ["O", 0.4922, 0.0354, 0.8196], ["O", 0.7445, 0.5808, 0.679], ["O", 0.7691, 0.8413, 0.6743], ["O", 0.5159, 0.041, 0.621], ["O", 0.2664, 0.7741, 0.8621], ["O", 0.6944, 0.2716, 0.8541], ["Nb", 0.9896, 0.6452, 0.9367], ["O", 0.5635, 0.0613, 0.6832], ["O", 0.1693, 0.6658, 0.9161], ["Nb", 0.5303, 0.3266, 0.758], ["N", 0.1113, 0.4939, 0.6702], ["O", 0.8544, 0.6614, 0.9639], ["O", 0.0076, 0.5024, 0.6194], ["O", 0.9358, 0.1583, 0.667], ["N", 0.8403, 0.0673, 0.9102], ["Nb", 0.8582, 0.9866, 0.6463], ["O", 0.0022, 0.9933, 0.6186], ["O", 0.9084, 0.5501, 0.9042], ["O", 0.1813, 0.8388, 0.62], ["O", 0.3813, 0.1939, 0.7321], ["O", 0.3189, 0.6747, 0.7597], ["O", 0.333, 0.1564, 0.9653], ["O", 0.5092, 0.5012, 0.6211], ["O", 0.0584, 0.759, 0.6664], ["O", 0.5813, 0.7449, 0.9062], ["O", 0.5067, 0.0392, 0.9638], ["O", 0.831, 0.8359, 0.8688], ["Nb", 0.9719, 0.3142, 0.7815], ["O", 0.1467, 0.347, 0.7626], ["O", 0.1321, 0.3092, 0.963], ["Ta", 0.4396, 0.0631, 0.714], ["O", 0.0288, 0.9766, 0.6693], ["O", 0.6987, 0.8645, 0.6202], ["Nb", 0.5256, 0.1992, 0.9395], ["O", 0.8003, 0.1369, 0.791], ["Ta", 0.062, 0.2891, 0.8568], ["Nb", 0.2427, 0.7002, 0.7215], ["O", 0.6815, 0.4462, 0.8179], ["Nb", 0.1724, 0.9954, 0.9368], ["O", 0.9687, 0.362, 0.8859], ["Nb", 0.7189, 0.8956, 0.8807], ["Ta", 0.4532, 0.9247, 0.8531], ["O", 0.2778, 0.8951, 0.7284], ["Nb", 0.1056, 0.5954, 0.8798], ["O", 0.3559, 0.6776, 0.9636], ["N", 0.9437, 0.4753, 0.787], ["Nb", 0.9663, 0.1348, 0.9405], ["O", 0.0343, 0.8335, 0.9185], ["O", 0.9216, 0.7766, 0.7239], ["O", 0.983, 0.5998, 0.8491], ["O", 0.4759, 0.4772, 0.758], ["O", 0.5415, 0.9758, 0.7381], ["N", 0.0513, 0.6004, 0.7282], ["O", 0.0642, 0.309, 0.8178], ["Ta", 0.9927, 0.3393, 0.6467], ["O", 0.3049, 0.5445, 0.7136], ["O", 0.8706, 0.2514, 0.7436], ["Nb", 0.6847, 0.1346, 0.7581], ["O", 0.6677, 0.344, 0.6174], ["Nb", 0.8785, 0.5608, 0.815], ["Ta", 0.7628, 0.2102, 0.8833], ["O", 0.416, 0.26, 0.7966], ["Ta", 0.184, 0.6699, 0.6514], ["O", 0.3125, 0.6723, 0.6216], ["O", 0.1344, 0.3288, 0.6205], ["O", 0.859, 0.1285, 0.8577], ["O", 0.6891, 0.2442, 0.9179], ["O", 0.8078, 0.3147, 0.6596], ["O", 0.6446, 0.336, 0.9667], ["Nb", 0.1858, 0.9851, 0.648], ["O", 0.1797, 0.2152, 0.8673], ["O", 0.0016, 0.9991, 0.9649], ["N", 0.7261, 0.4901, 0.7487], ["O", 0.5723, 0.8431, 0.8486], ["Nb", 0.6651, 0.5016, 0.6416], ["O", 0.196, 0.4946, 0.8635], ["Nb", 0.353, 0.2172, 0.8822], ["O", 0.6166, 0.2335, 0.7829], ["O", 0.2994, 0.1358, 0.6206], ["O", 0.9995, 0.5135, 0.9645]]}, "structure_after_r2scan": {"lattice_angstrom": [[9.228, 5.328, 0.0], [-9.228, 5.328, 0.0], [0.0, 0.0, 46.851]], "sites_fractional": [["Si", 0.0018, 0.4988, 0.5851], ["Si", 0.169, 0.8326, 0.5842], ["Si", 0.0008, 0.9993, 0.5835], ["Si", 0.16, 0.3289, 0.5853], ["Si", 0.3327, 0.6675, 0.5868], ["Si", 0.3298, 0.1638, 0.5849], ["Si", 0.4998, 0.4996, 0.5859], ["Si", 0.6715, 0.8378, 0.5861], ["Si", 0.5025, 0.0056, 0.5855], ["Si", 0.669, 0.3344, 0.582], ["Si", 0.8322, 0.6638, 0.5859], ["Si", 0.8299, 0.1671, 0.5839], ["C", 0.1675, 0.6663, 0.5718], ["C", 0.3336, 0.9999, 0.5715], ["C", 0.1665, 0.1667, 0.5713], ["C", 0.3318, 0.499, 0.5736], ["C", 0.5016, 0.8351, 0.5736], ["C", 0.4979, 0.3323, 0.5719], ["C", 0.6663, 0.6678, 0.5726], ["C", 0.8349, 0.0017, 0.5713], ["C", 0.666, 0.1669, 0.5701], ["C", 0.8366, 0.5017, 0.5711], ["C", 0.0002, 0.8311, 0.572], ["C", 0.9978, 0.3326, 0.5708], ["Si", 0.1668, 0.6665, 0.5314], ["Si", 0.3335, 0.0, 0.5312], ["Si", 0.1666, 0.1669, 0.5311], ["Si", 0.3331, 0.4999, 0.5321], ["Si", 0.5003, 0.8334, 0.5321], ["Si", 0.4988, 0.3328, 0.5313], ["Si", 0.6665, 0.6669, 0.5318], ["Si", 0.8335, 0.0003, 0.5311], ["Si", 0.6665, 0.1664, 0.5306], ["Si", 0.8346, 0.5008, 0.531], ["Si", 0.9997, 0.8323, 0.5313], ["Si", 0.9993, 0.3332, 0.5311], ["C", 0.1667, 0.5, 0.5179], ["C", 0.3333, 0.8333, 0.5179], ["C", 0.1667, 1.0, 0.5179], ["C", 0.3333, 0.3333, 0.5179], ["C", 0.5, 0.6667, 0.5179], ["C", 0.5, 0.1667, 0.5179], ["C", 0.6667, 0.5, 0.5179], ["C", 0.8333, 0.8333, 0.5179], ["C", 0.6667, 1.0, 0.5179], ["C", 0.8333, 0.3333, 0.5179], ["C", 0.0, 0.6667, 0.5179], ["C", 0.0, 0.1667, 0.5179], ["Si", 0.1667, 0.5, 0.4774], ["Si", 0.3333, 0.8333, 0.4774], ["Si", 0.1667, 1.0, 0.4774], ["Si", 0.3333, 0.3333, 0.4774], ["Si", 0.5, 0.6667, 0.4774], ["Si", 0.5, 0.1667, 0.4774], ["Si", 0.6667, 0.5, 0.4774], ["Si", 0.8333, 0.8333, 0.4774], ["Si", 0.6667, 1.0, 0.4774], ["Si", 0.8333, 0.3333, 0.4774], ["Si", 0.0, 0.6667, 0.4774], ["Si", 0.0, 0.1667, 0.4774], ["C", 0.1667, 0.6667, 0.464], ["C", 0.3333, 0.0, 0.464], ["C", 0.1667, 0.1667, 0.464], ["C", 0.3333, 0.5, 0.464], ["C", 0.5, 0.8333, 0.464], ["C", 0.5, 0.3333, 0.464], ["C", 0.6667, 0.6667, 0.464], ["C", 0.8333, 0.0, 0.464], ["C", 0.6667, 0.1667, 0.464], ["C", 0.8333, 0.5, 0.464], ["C", 0.0, 0.8333, 0.464], ["C", 0.0, 0.3333, 0.464], ["Si", 0.1667, 0.6667, 0.4237], ["Si", 0.3333, 0.0, 0.4237], ["Si", 0.1667, 0.1667, 0.4237], ["Si", 0.3333, 0.5, 0.4237], ["Si", 0.5, 0.8333, 0.4237], ["Si", 0.5, 0.3333, 0.4237], ["Si", 0.6667, 0.6667, 0.4237], ["Si", 0.8333, 0.0, 0.4237], ["Si", 0.6667, 0.1667, 0.4237], ["Si", 0.8333, 0.5, 0.4237], ["Si", 0.0, 0.8333, 0.4237], ["Si", 0.0, 0.3333, 0.4237], ["C", 1.0, 0.5, 0.4104], ["C", 0.1667, 0.8333, 0.4104], ["C", 0.0, 0.0, 0.4104], ["C", 0.1667, 0.3333, 0.4104], ["C", 0.3333, 0.6667, 0.4104], ["C", 0.3333, 0.1667, 0.4104], ["C", 0.5, 0.5, 0.4104], ["C", 0.6667, 0.8333, 0.4104], ["C", 0.5, 1.0, 0.4104], ["C", 0.6667, 0.3333, 0.4104], ["C", 0.8333, 0.6667, 0.4104], ["C", 0.8333, 0.1667, 0.4104], ["Si", 1.0, 0.5, 0.37], ["Si", 0.1667, 0.8333, 0.37], ["Si", 0.0, 0.0, 0.37], ["Si", 0.1667, 0.3333, 0.37], ["Si", 0.3333, 0.6667, 0.37], ["Si", 0.3333, 0.1667, 0.37], ["Si", 0.5, 0.5, 0.37], ["Si", 0.6667, 0.8333, 0.37], ["Si", 0.5, 1.0, 0.37], ["Si", 0.6667, 0.3333, 0.37], ["Si", 0.8333, 0.6667, 0.37], ["Si", 0.8333, 0.1667, 0.37], ["C", 0.1667, 0.6667, 0.3565], ["C", 0.3333, 0.0, 0.3565], ["C", 0.1667, 0.1667, 0.3565], ["C", 0.3333, 0.5, 0.3565], ["C", 0.5, 0.8333, 0.3565], ["C", 0.5, 0.3333, 0.3565], ["C", 0.6667, 0.6667, 0.3565], ["C", 0.8333, 0.0, 0.3565], ["C", 0.6667, 0.1667, 0.3565], ["C", 0.8333, 0.5, 0.3565], ["C", 0.0, 0.8333, 0.3565], ["C", 0.0, 0.3333, 0.3565], ["H", 0.1667, 0.6667, 0.3337], ["H", 0.3333, 0.0, 0.3337], ["H", 0.1667, 0.1667, 0.3337], ["H", 0.3333, 0.5, 0.3337], ["H", 0.5, 0.8333, 0.3337], ["H", 0.5, 0.3333, 0.3337], ["H", 0.6667, 0.6667, 0.3337], ["H", 0.8333, 0.0, 0.3337], ["H", 0.6667, 0.1667, 0.3337], ["H", 0.8333, 0.5, 0.3337], ["H", 0.0, 0.8333, 0.3337], ["H", 0.0, 0.3333, 0.3337], ["Si", 0.0002, 0.4995, 0.9999], ["Si", 0.1672, 0.8338, 0.0004], ["Si", 0.9982, 0.9965, 0.0015], ["Si", 0.1599, 0.3288, 0.9978], ["Si", 0.3356, 0.668, 0.9991], ["Si", 0.3319, 0.1649, 0.0002], ["Si", 0.5004, 0.5008, 0.9997], ["Si", 0.668, 0.8335, 0.0003], ["Si", 0.5008, 0.0036, 0.9993], ["Si", 0.6655, 0.3346, 0.0015], ["Si", 0.8357, 0.6642, 0.9986], ["Si", 0.8334, 0.1667, 0.0013], ["C", 0.1683, 0.6671, 0.0126], ["C", 0.3335, 0.9997, 0.0135], ["C", 0.1658, 0.1658, 0.0129], ["C", 0.3304, 0.4975, 0.0119], ["C", 0.5005, 0.8361, 0.0128], ["C", 0.4975, 0.3333, 0.0133], ["C", 0.6691, 0.6656, 0.013], ["C", 0.8338, 0.9996, 0.0141], ["C", 0.6666, 0.1676, 0.0135], ["C", 0.8335, 0.4992, 0.0134], ["C", 0.9994, 0.8312, 0.0135], ["C", 0.9997, 0.3342, 0.0135], ["Si", 0.1674, 0.6667, 0.0534], ["Si", 0.3333, 0.9996, 0.0537], ["Si", 0.1667, 0.1669, 0.0535], ["Si", 0.3322, 0.499, 0.0529], ["Si", 0.4998, 0.834, 0.0533], ["Si", 0.4991, 0.3335, 0.0537], ["Si", 0.6675, 0.6663, 0.0533], ["Si", 0.8332, 0.9996, 0.054], ["Si", 0.6665, 0.1666, 0.0538], ["Si", 0.8333, 0.4999, 0.0536], ["Si", 0.9994, 0.8326, 0.0537], ["Si", 0.0003, 0.3338, 0.0536], ["C", 0.1667, 0.5, 0.0671], ["C", 0.3333, 0.8333, 0.0671], ["C", 0.1667, 1.0, 0.0671], ["C", 0.3333, 0.3333, 0.0671], ["C", 0.5, 0.6667, 0.0671], ["C", 0.5, 0.1667, 0.0671], ["C", 0.6667, 0.5, 0.0671], ["C", 0.8333, 0.8333, 0.0671], ["C", 0.6667, 1.0, 0.0671], ["C", 0.8333, 0.3333, 0.0671], ["C", 0.0, 0.6667, 0.0671], ["C", 0.0, 0.1667, 0.0671], ["Si", 0.1667, 0.5, 0.1075], ["Si", 0.3333, 0.8333, 0.1075], ["Si", 0.1667, 1.0, 0.1075], ["Si", 0.3333, 0.3333, 0.1075], ["Si", 0.5, 0.6667, 0.1075], ["Si", 0.5, 0.1667, 0.1075], ["Si", 0.6667, 0.5, 0.1075], ["Si", 0.8333, 0.8333, 0.1075], ["Si", 0.6667, 1.0, 0.1075], ["Si", 0.8333, 0.3333, 0.1075], ["Si", 0.0, 0.6667, 0.1075], ["Si", 0.0, 0.1667, 0.1075], ["C", 0.1667, 0.6667, 0.1209], ["C", 0.3333, 0.0, 0.1209], ["C", 0.1667, 0.1667, 0.1209], ["C", 0.3333, 0.5, 0.1209], ["C", 0.5, 0.8333, 0.1209], ["C", 0.5, 0.3333, 0.1209], ["C", 0.6667, 0.6667, 0.1209], ["C", 0.8333, 0.0, 0.1209], ["C", 0.6667, 0.1667, 0.1209], ["C", 0.8333, 0.5, 0.1209], ["C", 0.0, 0.8333, 0.1209], ["C", 0.0, 0.3333, 0.1209], ["Si", 0.1667, 0.6667, 0.1612], ["Si", 0.3333, 0.0, 0.1612], ["Si", 0.1667, 0.1667, 0.1612], ["Si", 0.3333, 0.5, 0.1612], ["Si", 0.5, 0.8333, 0.1612], ["Si", 0.5, 0.3333, 0.1612], ["Si", 0.6667, 0.6667, 0.1612], ["Si", 0.8333, 0.0, 0.1612], ["Si", 0.6667, 0.1667, 0.1612], ["Si", 0.8333, 0.5, 0.1612], ["Si", 0.0, 0.8333, 0.1612], ["Si", 0.0, 0.3333, 0.1612], ["C", 1.0, 0.5, 0.1745], ["C", 0.1667, 0.8333, 0.1745], ["C", 0.0, 0.0, 0.1745], ["C", 0.1667, 0.3333, 0.1745], ["C", 0.3333, 0.6667, 0.1745], ["C", 0.3333, 0.1667, 0.1745], ["C", 0.5, 0.5, 0.1745], ["C", 0.6667, 0.8333, 0.1745], ["C", 0.5, 1.0, 0.1745], ["C", 0.6667, 0.3333, 0.1745], ["C", 0.8333, 0.6667, 0.1745], ["C", 0.8333, 0.1667, 0.1745], ["Si", 1.0, 0.5, 0.215], ["Si", 0.1667, 0.8333, 0.215], ["Si", 0.0, 0.0, 0.215], ["Si", 0.1667, 0.3333, 0.215], ["Si", 0.3333, 0.6667, 0.215], ["Si", 0.3333, 0.1667, 0.215], ["Si", 0.5, 0.5, 0.215], ["Si", 0.6667, 0.8333, 0.215], ["Si", 0.5, 1.0, 0.215], ["Si", 0.6667, 0.3333, 0.215], ["Si", 0.8333, 0.6667, 0.215], ["Si", 0.8333, 0.1667, 0.215], ["C", 0.1667, 0.6667, 0.2284], ["C", 0.3333, 0.0, 0.2284], ["C", 0.1667, 0.1667, 0.2284], ["C", 0.3333, 0.5, 0.2284], ["C", 0.5, 0.8333, 0.2284], ["C", 0.5, 0.3333, 0.2284], ["C", 0.6667, 0.6667, 0.2284], ["C", 0.8333, 0.0, 0.2284], ["C", 0.6667, 0.1667, 0.2284], ["C", 0.8333, 0.5, 0.2284], ["C", 0.0, 0.8333, 0.2284], ["C", 0.0, 0.3333, 0.2284], ["H", 0.1667, 0.6667, 0.2513], ["H", 0.3333, 0.0, 0.2513], ["H", 0.1667, 0.1667, 0.2513], ["H", 0.3333, 0.5, 0.2513], ["H", 0.5, 0.8333, 0.2513], ["H", 0.5, 0.3333, 0.2513], ["H", 0.6667, 0.6667, 0.2513], ["H", 0.8333, 0.0, 0.2513], ["H", 0.6667, 0.1667, 0.2513], ["H", 0.8333, 0.5, 0.2513], ["H", 0.0, 0.8333, 0.2513], ["H", 0.0, 0.3333, 0.2513], ["O", 0.5528, 0.2749, 0.6626], ["O", 0.1618, 0.8376, 0.9652], ["Ta", 0.5177, 0.6782, 0.9451], ["O", 0.1308, 0.126, 0.9208], ["Nb", 0.3476, 0.4742, 0.7504], ["Nb", 0.6387, 0.1763, 0.6492], ["N", 0.6633, 0.8242, 0.9642], ["Nb", 0.9379, 0.5996, 0.7515], ["O", 0.4039, 0.0628, 0.8577], ["O", 0.5836, 0.9885, 0.8847], ["O", 0.341, 0.0387, 0.9148], ["Nb", 0.5409, 0.1979, 0.8237], ["O", 0.4921, 0.3201, 0.8515], ["O", 0.837, 0.1556, 0.9666], ["O", 0.4745, 0.3053, 0.9119], ["O", 0.8154, 0.1671, 0.619], ["O", 0.6421, 0.1971, 0.7285], ["O", 0.947, 0.6808, 0.7895], ["O", 0.3299, 0.7486, 0.6831], ["N", 0.812, 0.6387, 0.6225], ["Ta", 0.9062, 0.7321, 0.6849], ["O", 0.5046, 0.5136, 0.9643], ["O", 0.3216, 0.0119, 0.6755], ["O", 0.4979, 0.9941, 0.818], ["O", 0.7394, 0.5522, 0.6797], ["O", 0.777, 0.8153, 0.6766], ["O", 0.5113, 0.0335, 0.6199], ["O", 0.2762, 0.7413, 0.8625], ["O", 0.7075, 0.2303, 0.8518], ["Nb", 0.9914, 0.6381, 0.9372], ["O", 0.5819, 0.0402, 0.6788], ["O", 0.1747, 0.6534, 0.9167], ["Nb", 0.5568, 0.2917, 0.7564], ["N", 0.1373, 0.4721, 0.669], ["O", 0.8553, 0.6557, 0.9637], ["O", 0.0159, 0.4944, 0.6202], ["O", 0.9329, 0.1335, 0.665], ["N", 0.8331, 0.0512, 0.9117], ["Nb", 0.8587, 0.9547, 0.6482], ["O", 0.006, 0.9905, 0.6189], ["O", 0.9145, 0.5329, 0.9054], ["O", 0.1804, 0.8371, 0.6203], ["O", 0.4104, 0.1719, 0.7292], ["O", 0.3587, 0.6469, 0.7615], ["O", 0.3331, 0.1533, 0.9649], ["O", 0.509, 0.4898, 0.6214], ["O", 0.0558, 0.7064, 0.6686], ["O", 0.5853, 0.7267, 0.9067], ["O", 0.5049, 0.033, 0.9642], ["O", 0.8419, 0.8117, 0.8723], ["Nb", 0.9931, 0.2752, 0.7818], ["O", 0.1733, 0.3184, 0.7637], ["O", 0.1291, 0.3027, 0.9634], ["Ta", 0.4645, 0.0365, 0.7112], ["O", 0.0328, 0.9397, 0.6684], ["O", 0.702, 0.8617, 0.621], ["Nb", 0.5238, 0.19, 0.9401], ["O", 0.8191, 0.0934, 0.7892], ["Ta", 0.0712, 0.2582, 0.8589], ["Nb", 0.2823, 0.6865, 0.7247], ["O", 0.7019, 0.4084, 0.8151], ["Nb", 0.1717, 0.99, 0.9364], ["O", 0.9709, 0.3341, 0.8874], ["Nb", 0.7271, 0.8728, 0.8813], ["Ta", 0.4609, 0.8926, 0.8531], ["O", 0.3081, 0.8796, 0.7299], ["Nb", 0.1109, 0.5668, 0.8817], ["O", 0.3542, 0.6722, 0.964], ["N", 0.9661, 0.4354, 0.7878], ["Nb", 0.9649, 0.1279, 0.942], ["O", 0.0373, 0.8251, 0.9182], ["O", 0.9352, 0.7407, 0.7235], ["O", 0.9925, 0.5649, 0.8495], ["O", 0.5034, 0.4439, 0.7556], ["O", 0.568, 0.9411, 0.7336], ["N", 0.0919, 0.5822, 0.7314], ["O", 0.075, 0.2807, 0.82], ["Ta", 0.9959, 0.3255, 0.6465], ["O", 0.3264, 0.5176, 0.7142], ["O", 0.8955, 0.2204, 0.743], ["Nb", 0.709, 0.0953, 0.756], ["O", 0.6774, 0.3411, 0.6169], ["Nb", 0.8975, 0.5235, 0.8144], ["Ta", 0.7668, 0.1806, 0.8853], ["O", 0.4414, 0.2259, 0.794], ["Ta", 0.198, 0.6509, 0.6539], ["O", 0.3213, 0.6701, 0.6216], ["O", 0.1277, 0.3079, 0.6194], ["O", 0.8723, 0.0987, 0.8594], ["O", 0.6788, 0.2246, 0.916], ["O", 0.8256, 0.3191, 0.6624], ["O", 0.6457, 0.3298, 0.9663], ["Nb", 0.2042, 0.9878, 0.6462], ["O", 0.1965, 0.187, 0.8668], ["O", 0.9966, 0.9912, 0.9656], ["N", 0.7558, 0.4532, 0.7485], ["O", 0.5839, 0.8151, 0.8489], ["Nb", 0.6631, 0.4864, 0.6416], ["O", 0.2038, 0.4619, 0.8679], ["Nb", 0.3759, 0.2018, 0.8794], ["O", 0.6378, 0.1901, 0.7808], ["O", 0.307, 0.1433, 0.6204], ["O", 0.002, 0.5088, 0.965]]}, "definitions": "The barrier for holes is the channel's valence edge less the insulator's, and that for electrons is the insulator's conduction edge less the channel's. By our own rule, the glass's valence edge passes over one filled level for every 20 anions, which in oxides usually puts it 0.2 to 0.7 eV under the highest, and with nitrogen can put it further. Its conduction edge passes over up to as many empty levels that are spread over fewer than ten atoms.", "run_times": ["r²SCAN and HSE06 on the channel's crystal (8 atoms): 8 s on 16 vCPUs (Intel Xeon).", "melt, quench and vibrations of the glass with PET-MAD, 6 runs (101 atoms): 1,889 to 2,760 s each on 4 vCPUs (AMD EPYC).", "r²SCAN relaxation of the glass in the DFT code, 6 runs (101 atoms): 226 to 754 s each on 16 vCPUs (Intel Xeon).", "levels of the glass in the DFT code, once with HSE06 and twice with dielectric-dependent PBE0, 6 runs (101 atoms): 436 to 620 s each on 16 vCPUs (Intel Xeon).", "melt and quench of the insulator on the channel with PET-MAD, 10 runs (271 atoms): 538 to 1,910 s each on 16 vCPUs (AMD EPYC, Intel Xeon).", "r²SCAN relaxation of the stack in the DFT code, 10 runs (367 atoms): 286 to 766 s each on 16 vCPUs (Intel Xeon)."]}